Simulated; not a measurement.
{"formula": "Ni3Se8", "space_group": "R-3", "property": "Bader charges", "method": {"name": "r²SCAN, with Bader's analysis of the density", "program": "our DFT code", "known_error": "In our tests on over 100 crystals, our DFT code's and VASP's mean charges of an element differed by 0.01 e in the median, and by about 0.3 e at most, in perchlorates, where our DFT code's match a calculation with all the electrons."}, "notes": ["A Bader charge is not an oxidation state: in a salt it's usually smaller, and in an alloy it also counts how the atoms share the space.", "Our own script averages the atoms' charges, and gives any maximum of the density on a bond between two like atoms of a non-metal or metalloid to those atoms.", "Electrons between the atoms, as in an electride, count as an atom's unless the density has a maximum there.", "The remaining notes are on the crystal's structure and ground state.", "Without a U, r²SCAN can turn an insulating sulfide or selenide with moments into a metal, as r²SCAN did GaV₄S₈ in our tests, though most such metals had no gap in HSE06 either.", "r²SCAN can give a metal moments that are too large, or that the real one lacks, and can choose the wrong order."], "caution": "The crystal's structure or ground state is in some doubt; see the notes after the results.", "values": {"mean_charges_e": {"Ni": 0.58, "Se": -0.22}, "mean_basin_volumes_Å3": {"Ni": 11.3, "Se": 22.4}}, "structure": {"cell": {"a": 8.518, "c": 10.164}, "sites": [["Ni", "9d", 0.5, 0, 0.5], ["Se", "6c", 0, 0, 0.1173], ["Se", "18f", 0.0158, 0.2611, 0.3711]], "relaxed_in": "r²SCAN", "starting_structure": "a calculated one, made by putting other elements into a structure from the Materials Project or the Crystallography Open Database and relaxing it with the learned potential PET-OMat"}, "ground_state": {"method": "r²SCAN", "program": "our DFT code", "energy_above_hull_meV_per_atom": 31, "magnetic_order": "ferrimagnetic", "kind_of_order_is_decided_in_this_method": false}, "notes_on_the_results": {"notes": ["The remaining notes are on the crystal's structure and ground state.", "The magnetic order is undecided, since most of the net moment is that of Ni spins, alone or in chains or layers, on which the other spins' couplings largely cancel, and no order was obtained that differs only in that these alternate.", "In its magnetic order, a distortion strains the crystal by up to 0.3%, which is averaged out in the structure that is given."]}, "run_times": {"this_property": ["Our DFT code, r²SCAN single point with Bader charges (11 atoms, 432 k-points, spin-polarised): 1.8 min on 16 vCPUs (AMD EPYC)."]}}